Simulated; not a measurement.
{"formula": "TlBa2Ca3Cu4O11", "space_group": "Pmm2", "property": "Bader charges", "method": {"name": "r²SCAN, with Bader's analysis of the density", "program": "our DFT code", "known_error": "In our tests on over 100 crystals, our DFT code's and VASP's mean charges of an element differed by 0.01 e in the median, and by about 0.3 e at most, in perchlorates, where our DFT code's match a calculation with all the electrons."}, "notes": ["Sites are numbered by element in the order of the structure's list, and are given only where an element's atoms differ by 0.05 e or more.", "A Bader charge is not an oxidation state: in a salt it's usually smaller, and in an alloy it also counts how the atoms share the space.", "Our own script averages the atoms' charges, and gives any maximum of the density on a bond between two like atoms of a non-metal or metalloid to those atoms.", "Electrons between the atoms, as in an electride, count as an atom's unless the density has a maximum there.", "The values leave out spin–orbit coupling.", "The remaining notes are on the crystal's structure and ground state.", "r²SCAN binds monovalent Cu in oxides too weakly against divalent Cu and the metal, by about 0.1 eV for each Cu atom in our test against measurement. So it makes Cu₂O unstable against CuO and Cu, though the real one is stable.", "Without a U, r²SCAN can turn an insulating oxide or halide with moments into a metal.", "r²SCAN can give a metal moments that are too large, or that the real one lacks, and can choose the wrong order."], "values": {"mean_charges_e": {"Tl": 1.38, "Ba": 1.56, "Ca": 1.58, "Cu": 1.08, "O": -1.23}, "charges_of_unlike_sites_e": {"Cu1": 1.12, "Cu2": 1.04}, "mean_basin_volumes_Å3": {"Tl": 19.0, "Ba": 21.8, "Ca": 11.0, "Cu": 10.5, "O": 12.8}}, "structure": {"cell": {"a": 3.812, "b": 19.091, "c": 3.819}, "sites": [["Tl", "1a", 0, 0, -0.0214], ["Ba", "2h", 0.5, 0.1386, 0.4186], ["Ca", "1d", 0.5, 0.5, 0.4192], ["Ca", "2h", 0.5, 0.3294, 0.4191], ["Cu", "2g", 0, 0.2464, 0.9186], ["Cu", "2g", 0, 0.4168, 0.9192], ["O", "1c", 0.5, 0, 0.3302], ["O", "2g", 0, 0.1097, 0.9066], ["O", "2g", 0, 0.2544, 0.4186], ["O", "2g", 0, 0.4178, 0.4192], ["O", "2h", 0.5, 0.2545, 0.9195], ["O", "2h", 0.5, 0.4179, 0.9192]], "relaxed_in": "r²SCAN", "starting_structure": "a calculated one from the Materials Project"}, "ground_state": {"method": "r²SCAN", "program": "our DFT code", "energy_above_hull_meV_per_atom": 16, "magnetic_order": "antiferromagnetic"}, "run_times": {"this_property": ["Our DFT code, r²SCAN single point with Bader charges (42 atoms, 196 k-points, spin-polarised): 4.3 min on 16 vCPUs (Intel Xeon)."]}}